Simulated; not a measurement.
{"formula": "LiV4Ru5", "space_group": "P4/mmm", "property": "Mössbauer parameters", "of": {"nucleus": "99Ru"}, "method": {"name": "r²SCAN", "program": "dft", "known_error": "In our tests its isomer shifts missed 11 measured ones by 0.06 mm/s on average, of a range of 1.9."}, "notes": ["The parameters are for atoms at rest. Velocities are for the γ ray of 89.4 keV. The coupling is eQVzz, for the excited level's tabulated quadrupole moment Q of +231 mb (Stone, IAEA, INDC(NDS)-0833, 2021). A site's number counts its element's sites in the structure's order.", "The hyperfine field rests on the calculated magnetic order, leaves out its orbital and dipolar parts, which can be as large, and isn't given as a value. In our tests on two oxides, with parallel spins, it was 0.9 and 2.9 times the measured one.", "The isomer shift is against Ru metal, from the density at the nucleus by a straight line that is fitted to the measured shifts of 11 sites. Four of those are complex ions, which we calculated in salts of our own choice. We haven't compared this nucleus's calculated couplings with measured ones.", "The gradients are those of the magnetic state, whose order, uneven filling of the orbitals or slight distortion can give a site a gradient or an asymmetry that the structure's symmetry forbids."], "caution": "The crystal's structure or ground state is in some doubt; see the notes after the results.", "values": {"sites": {"Ru1": {"isomer_shift_mm_per_s": 0.07, "quadrupole_coupling_mm_per_s": 0.02, "Vzz_1e21_V_per_m2": 0.22, "asymmetry": 0, "Vzz_axis": "along c", "contact_hyperfine_field_T": null}, "Ru2": {"isomer_shift_mm_per_s": 0.04, "quadrupole_coupling_mm_per_s": -0.32, "Vzz_1e21_V_per_m2": -4.19, "asymmetry": 0, "Vzz_axis": "along c", "contact_hyperfine_field_T": null}, "Ru3": {"isomer_shift_mm_per_s": 0.08, "quadrupole_coupling_mm_per_s": -0.12, "Vzz_1e21_V_per_m2": -1.54, "asymmetry": 0, "Vzz_axis": "along c", "contact_hyperfine_field_T": null}}, "mean_isomer_shift_mm_per_s": 0.06}, "structure": {"cell": {"a": 2.979, "c": 14.806}, "sites": [["Li", "1a", 0, 0, 0], ["V", "2g", 0, 0, 0.1879], ["V", "2g", 0, 0, 0.3967], ["Ru", "1d", 0.5, 0.5, 0.5], ["Ru", "2h", 0.5, 0.5, 0.1013], ["Ru", "2h", 0.5, 0.5, 0.2988]], "relaxed_in": "r²SCAN", "starting_structure": "a calculated one from the Alexandria database"}, "ground_state": {"method": "r²SCAN", "program": "dft", "energy_above_hull_meV_per_atom": 37, "magnetic_order": "ferromagnetic", "kind_of_order_is_decided_in_this_method": false}, "notes_on_the_results": {"notes": ["At Ru1 the calculation gives a contact hyperfine field of −4.3 T, counted as positive along the crystal's net spin moment.", "At Ru2 the calculation gives a contact hyperfine field of −0.7 T, counted as positive along the crystal's net spin moment.", "At Ru3 the calculation gives a contact hyperfine field of −0.7 T, counted as positive along the crystal's net spin moment.", "By Löwdin's projections, Ru1's d orbitals hold 7.35 electrons, and dxy + dx²−y² − (dxz + dyz)/2 − dz² is +0.01, with z along the axis of Vzz; Ru2's d orbitals hold 7.43 electrons, and dxy + dx²−y² − (dxz + dyz)/2 − dz² is −0.06, with z along the axis of Vzz; Ru3's d orbitals hold 7.35 electrons, and dxy + dx²−y² − (dxz + dyz)/2 − dz² is 0.00, with z along the axis of Vzz. These counts move charge from anions to cations, so they compare only between sites with like neighbours, and to about 0.03 electron. A positive imbalance makes Vzz more positive, but uneven p orbitals, which aren't counted, often outweigh it.", "The remaining notes are on the crystal's structure and ground state.", "The magnetic order is undecided, since the lowest states are too close to rank with confidence. DFT often gives a metal weak moments that the real one lacks, so this one's may not be real."]}, "run_times": {"this_property": ["r²SCAN single point with electric field gradients, 2 runs (10 atoms, spin-polarised): 63 s (1,350 k-points) and 99 s (2,888 k-points) on 16 vCPUs (Intel Xeon).", "r²SCAN single point (10 atoms, 676 k-points, spin-polarised): 1.8 min on 4 vCPUs (Intel Xeon).", "Together these used 50 vCPU-minutes."]}}